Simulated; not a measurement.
{"formula": "Ta3WRu2", "space_group": "P4/mmm", "property": "orbital make-up of the electronic states", "method": {"name": "r²SCAN, with Löwdin's projections of the states", "program": "our DFT code", "known_error": "In our tests on 61 crystals, our DFT code and VASP agreed within 0.05 eV on a centre and 1 point on a share nine times in ten, but another choice of orbitals often changes a share by 10 to 60% of itself, and typically moves a centre by 0.1 eV, or by 0.3 for an early metal's d and 0.7 for a metal's p."}, "notes": ["Our DFT code projects the states on free atoms' orbitals, made orthogonal by Löwdin's method, and our own script averages over energy, so counts and shares are approximate.", "A shell's centre is the mean energy of the middle 80% of its filled states, over all its element's atoms, and its marks are the means around their 10% and 90% points. Its count includes its share of the bonds, so a formally empty shell has one too.", "Energies are from the Fermi level, and states are counted down to −12 eV, or −17 for Ta 5d and W 5d. A shell may have gaps between its marks, so its centre is a mean and needn't be a level. Weight in a distant band can pull a mark far out, and the centre too.", "Densities of states are of both spins, and are converged to about 5%, except beside narrow peaks and in dips. Those at the Fermi level are averaged over about 0.1 eV, so beside a steep edge they take in its tail.", "The rest of the states lies in shells that aren't named, such as most elements' outer s, or in no orbital, as between the atoms. Most metals' empty p shells aren't projected on, so their neighbours' counts and shares take in part of that weight.", "These states are calculated without spin–orbit coupling, which would split Ta 5d and W 5d."], "caution": "The crystal's structure or ground state is in some doubt; see the notes after the results.", "structure": {"cell": {"a": 3.19, "c": 9.497}, "sites": [["Ta", "1a", 0, 0, 0], ["Ta", "2g", 0, 0, 0.3353], ["W", "1d", 0.5, 0.5, 0.5], ["Ru", "2h", 0.5, 0.5, 0.1606]], "relaxed_in": "r²SCAN", "starting_structure": "a calculated one from the Alexandria database"}, "values": {"filled_shells": {"Ta 5d": {"electrons_per_atom": 3.8, "centre_eV": -3.36, "lower_mark_eV": -5.5, "upper_mark_eV": -1.2}, "W 5d": {"electrons_per_atom": 5.1, "centre_eV": -2.68, "lower_mark_eV": -5.0, "upper_mark_eV": -0.9}, "Ru 4d": {"electrons_per_atom": 7.3, "centre_eV": -3.59, "lower_mark_eV": -5.4, "upper_mark_eV": -1.7}}, "states_at_the_fermi_level_per_eV_per_atom": 0.54, "mean_states_per_eV_per_atom_in_ranges_from_the_fermi_level": {"−1.5 to 0 eV": 0.45, "−0.3 to 0 eV": 0.4, "0 to 0.3 eV": 0.86, "0 to 1.5 eV": 1.13}, "shares_at_the_fermi_level_percent": {"Ta 5d": 43, "Ru 4d": 41, "W 5d": 7, "the rest": 9}, "states_at_the_fermi_level_per_eV_per_atom_of_its_element": {"Ta 5d": 0.47, "W 5d": 0.22, "Ru 4d": 0.68}}, "ground_state": {"method": "r²SCAN", "program": "our DFT code", "energy_above_hull_meV_per_atom": 27, "magnetic_order": "ferromagnetic", "kind_of_order_is_decided_in_this_method": false}, "notes_on_the_results": {"notes": ["Within 1.5 eV of the Fermi level the density of states, per eV and atom and averaged over about 0.1 eV, is highest (1.28) at +0.60 eV. Within 1.5 eV of the Fermi level it is lowest (0.30) at −0.30 eV.", "The remaining notes are on the crystal's structure and ground state.", "Another structure of this formula, one built by analogy with a form of Ta₃Nb₂W, in space group Imma, lies 18 meV per atom below the crystal.", "The magnetic order is undecided, since the lowest states are too close to rank with confidence. DFT often gives a metal weak moments that the real one lacks, so this one's may not be real."]}, "run_times": {"this_property": ["Our DFT code, r²SCAN single point with density of states (6 atoms, 484 k-points, 3,087-point k-mesh for the density of states, spin-polarised): 15 s on 16 vCPUs (AMD EPYC)."]}}